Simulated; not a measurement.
{"formula": "Ca3MnN3", "space_group": "Cmcm", "property": "Bader charges", "method": {"name": "r²SCAN, with Bader's analysis of the density", "program": "our DFT code", "known_error": "In our tests on over 100 crystals, our DFT code's and VASP's mean charges of an element differed by 0.01 e in the median, and by about 0.3 e at most, in perchlorates, where our DFT code's match a calculation with all the electrons."}, "notes": ["A Bader charge is not an oxidation state: in a salt it's usually smaller, and in an alloy it also counts how the atoms share the space.", "Our own script averages the atoms' charges, and gives any maximum of the density on a bond between two like atoms of a non-metal or metalloid to those atoms.", "The remaining notes are on the crystal's structure and ground state.", "r²SCAN can choose the wrong magnetic order, or give one to a crystal that really has none."], "caution": "The crystal's structure or ground state is in some doubt; see the notes after the results.", "structure": {"cell": {"a": 8.337, "b": 10.183, "c": 5.012}, "sites": [["Ca", "4c", 0, 0.1078, 0.25], ["Ca", "8g", 0.2123, 0.384, 0.25], ["Mn", "4c", 0, 0.6995, 0.25], ["N", "4c", 0, 0.8745, 0.25], ["N", "8g", 0.1921, 0.6255, 0.25]], "relaxed_in": "r²SCAN", "starting_structure": "a calculated one from the Materials Project"}, "values": {"mean_charges_e": {"Ca": 1.43, "Mn": 0.8, "N": -1.69}, "mean_basin_volumes_Å3": {"Ca": 12.9, "Mn": 15.5, "N": 17.4}}, "ground_state": {"method": "r²SCAN", "program": "our DFT code", "energy_above_hull_meV_per_atom": 0, "magnetic_order": "antiferromagnetic"}, "notes_on_the_results": {"notes": ["The remaining notes are on the crystal's structure and ground state.", "Without a U, the gap in r²SCAN of a compound with moments on an open d shell can be several times too narrow."]}, "run_times": {"this_property": ["Our DFT code, r²SCAN single point with Bader charges (14 atoms, 192 k-points, spin-polarised): 15 s on 16 vCPUs (AMD EPYC)."]}}